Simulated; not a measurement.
{"formula": "KEuMo2O8", "space_group": "P-1", "property": "effective masses", "method": {"name": "r²SCAN without spin–orbit coupling or phonons, as the bare bands' conductivity masses, averaged over each edge's carriers at 300 K", "program": "The DFT code and BoltzTraP2 26.3.1", "known_error": "We have no test on magnets or on bands as narrow as its electrons' and holes', whose masses depend strongly on the functional, and whose real carriers often hop as small polarons."}, "notes": ["A carrier's mass is the harmonic mean over directions.", "The distance to the next band is the least at one k-point, among the states within 0.1 eV of the edge.", "A density-of-states mass is that of one band with both spins which would hold as many carriers.", "Spin–orbit coupling on its heavy atoms can change the masses markedly.", "The moments are held in their order, which a real crystal may have lost at 300 K. Another order, even of nearly the same energy, can halve or double a heavy mass.", "Values are capped at 50 mₑ. A heavier mass is only rough, and the interpolation's noise can make it far too light.", "Coordinates of k are in the reciprocal axes of the conventional cell.", "The remaining notes are on the crystal's structure and ground state.", "r²SCAN puts Eu's filled 4f levels too high, which narrows the gap of a compound of divalent Eu or closes it, and its volume can be 5% too small. It also binds trivalent Eu too weakly, by about 0.6 eV for each Eu atom beyond its usual error, in our test against measurement.", "Beside the open 4f shell of trivalent Ce, Eu or Yb, the gap in r²SCAN usually opens at the 4f levels, and was 4 to 8 times too narrow in our tests on five oxides.", "r²SCAN can choose the wrong magnetic order, or give one to a crystal that really has none."], "caution": "Some of these results are doubtful; see the notes after them.", "values": {"electron_mass_mₑ": 45, "electron_masses_by_direction_mₑ": {"along a": 18, "at 9° from the normal to the ac plane": "over 50", "normal to the ab plane": "over 50"}, "electron_density_of_states_mass_mₑ": 15, "effective_density_of_conduction_states_at_300_K_per_cm3": 1.4e+21, "conduction_bottom_at": "zone-boundary point k = (0, 0.5, 0)", "distance_to_the_next_conduction_band_of_its_spin_eV": 0.0, "distance_to_the_conduction_bottom_of_the_other_spin_eV": 3.36, "hole_mass_mₑ": 9.4, "hole_masses_by_direction_mₑ": {"at 3° from a": 4.6, "at 8° from the normal to the ac plane": 14, "at 4° from the normal to the ab plane": 36}, "hole_density_of_states_mass_mₑ": 6.4, "effective_density_of_valence_states_at_300_K_per_cm3": 4.1e+20, "valence_top_at": "Γ", "distance_to_the_next_valence_band_of_its_spin_eV": 0.0, "distance_to_the_valence_top_of_the_other_spin_eV": 0.08}, "structure": {"cell": {"a": 5.313, "b": 6.917, "c": 10.684, "alpha": 75.92, "beta": 76.66, "gamma": 67.43}, "sites": [["K", "2i", 0.1175, 0.1941, 0.0555], ["Eu", "2i", 0.1217, 0.6858, 0.5629], ["Mo", "2i", 0.3641, 0.5619, 0.2156], ["Mo", "2i", 0.3862, 0.0699, 0.671], ["O", "2i", 0.1163, 0.5626, 0.3702], ["O", "2i", 0.1697, 0.0885, 0.8177], ["O", "2i", 0.2076, 0.014, 0.5657], ["O", "2i", 0.2501, 0.5025, 0.096], ["O", "2i", 0.303, 0.1432, 0.3039], ["O", "2i", 0.3052, 0.6295, 0.7528], ["O", "2i", 0.4108, 0.8039, 0.1542], ["O", "2i", 0.4584, 0.3125, 0.5887]], "relaxed_in": "r²SCAN", "starting_structure": "a calculated one from the Materials Project"}, "ground_state": {"method": "r²SCAN", "program": "dft", "energy_above_hull_meV_per_atom": 0, "magnetic_order": "ferromagnetic", "kind_of_order_is_decided_in_this_method": false}, "notes_on_the_results": {"notes": ["The conduction band comes within 0.02 eV of its bottom at Γ too.", "Electrons, whose edge lies at the zone-boundary point k = (0, 0.5, 0): 18.1 mₑ along a, 96 at 9° from the normal to the ac plane and 860 normal to the ab plane, with a harmonic mean of 44.9. Their band comes within 0.02 eV of that edge at Γ, where the gap counts as direct. Their density-of-states mass, that of one band with both spins which would hold as many carriers as all their valleys do, is 14.9 mₑ. At the edge's own wavevector, the next band of its spin lies 0.05 eV higher. Among the states within 0.1 eV of the edge, that vertical distance falls to zero. The other spin's edge lies about 3.36 eV higher.", "The gap of these bands, 0.49 eV, is well under HSE06's, 2.96, so their edges may be other states than the real ones, or have other shapes.", "The remaining notes are on the crystal's structure and ground state.", "Its Eu has a moment of about 6 μB, which marks it as trivalent, or nearly so. The real trivalent ion has no moment in its ground state, since its orbital moment, which is left out here, cancels its spin. r²SCAN also puts its one empty majority-spin 4f level at or just above the Fermi level, which closes any real gap or makes it far too narrow.", "The magnetic order is undecided, since the lowest states are too close to rank with confidence."]}, "run_times": {"this_property": ["r²SCAN single point with band energies, 5 runs (24 atoms, 140 k-points, spin-polarised): from 46 s (bands at 41 k-points) to 1.7 min (bands at 320 k-points) on 16 vCPUs (AMD EPYC), summing to 6.6 min.", "BoltzTraP2, band interpolation and Boltzmann transport (24 atoms, 19 bands, 384 irreducible k-points): 12 s on 4 vCPUs (Intel Xeon).", "Together these used 1.8 vCPU-hours."]}}